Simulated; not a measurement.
{"formula": "Ba2PdAu3Al4", "space_group": "P-4m2", "property": "orbital make-up of the electronic states", "method": {"name": "r²SCAN, with Löwdin's projections of the states", "program": "our DFT code", "known_error": "In our tests on 61 crystals, our DFT code and VASP agreed within 0.05 eV on a centre and 1 point on a share nine times in ten, but another choice of orbitals often changes a share by 10 to 60% of itself, and typically moves a centre by 0.1 eV, or by 0.3 for an early metal's d and 0.7 for a metal's p."}, "notes": ["Our DFT code projects the states on free atoms' orbitals, made orthogonal by Löwdin's method, and our own script averages over energy, so counts and shares are approximate.", "A shell's centre is the mean energy of the middle 80% of its filled states, over all its element's atoms, and its marks are the means around their 10% and 90% points. Its count includes its share of the bonds, so a formally empty shell has one too.", "Energies are from the Fermi level, and states are counted down to −12 eV, or −17 for Ba 5p and Al 3p. A shell may have gaps between its marks, so its centre is a mean and needn't be a level. Weight in a distant band can pull a mark far out, and the centre too.", "Densities of states are of both spins, and are converged to about 5%, except beside narrow peaks and in dips. Those at the Fermi level are averaged over about 0.1 eV, so beside a steep edge they take in its tail.", "The rest of the states lies in shells that aren't named, such as most elements' outer s, or in no orbital, as between the atoms. Most metals' empty p shells aren't projected on, so their neighbours' counts and shares take in part of that weight.", "The empty d shell of Ba is projected on for the shares, and not for the counts.", "The d shell of Ba is wide enough to take in part of the neighbours' states, so its weight at the Fermi level can be too high.", "These states are calculated without spin–orbit coupling, which would split Au 5d and Ba 5p."], "structure": {"cell": {"a": 4.607, "c": 10.538}, "sites": [["Ba", "2g", 0, 0.5, 0.2467], ["Pd", "1a", 0, 0, 0], ["Au", "1b", 0.5, 0.5, 0], ["Au", "2g", 0, 0.5, 0.6267], ["Al", "1c", 0.5, 0.5, 0.5], ["Al", "1d", 0, 0, 0.5], ["Al", "2g", 0, 0.5, 0.8872]], "relaxed_in": "r²SCAN", "starting_structure": "a calculated one from the Alexandria database"}, "values": {"filled_shells": {"Ba 5p": {"electrons_per_atom": 5.9, "centre_eV": -13.37, "lower_mark_eV": -13.5, "upper_mark_eV": -12.2}, "Pd 4d": {"electrons_per_atom": 9.4, "centre_eV": -3.29, "lower_mark_eV": -4.4, "upper_mark_eV": -2.2}, "Au 5d": {"electrons_per_atom": 9.6, "centre_eV": -5.2, "lower_mark_eV": -6.1, "upper_mark_eV": -4.2}, "Al 3p": {"electrons_per_atom": 2.4, "centre_eV": -2.81, "lower_mark_eV": -7.2, "upper_mark_eV": -0.3}}, "states_at_the_fermi_level_per_eV_per_atom": 0.55, "mean_states_per_eV_per_atom_in_ranges_from_the_fermi_level": {"−1.5 to 0 eV": 0.46, "−0.3 to 0 eV": 0.54, "0 to 0.3 eV": 0.46, "0 to 1.5 eV": 0.44}, "shares_at_the_fermi_level_percent": {"Al 3p": 51, "Ba 5d": 24, "Au 5d": 5, "Pd 4d": 4, "the rest": 16}, "states_at_the_fermi_level_per_eV_per_atom_of_its_element": {"Ba 5d": 0.67, "Pd 4d": 0.2, "Au 5d": 0.098, "Al 3p": 0.71}}, "ground_state": {"method": "r²SCAN", "program": "our DFT code", "energy_above_hull_meV_per_atom": 77, "magnetic_order": "none"}, "notes_on_the_results": {"notes": ["Within 1.5 eV of the Fermi level the density of states, per eV and atom and averaged over about 0.1 eV, is highest (0.57) at −0.05 eV. Within 1.5 eV of the Fermi level it is lowest (0.30) at the upper end of that range."]}, "run_times": {"this_property": ["Our DFT code, r²SCAN single point with density of states, 2 runs (10 atoms, 256 k-points, 1,372-point k-mesh for the density of states): 31 s each on 16 vCPUs (AMD EPYC).", "Of these, the runs added for the analysis of the shells (methods run: r²SCAN) used 8.3 vCPU-minutes.", "Of these, the runs added for the analysis of the Fermi level (methods run: r²SCAN) used 8.3 vCPU-minutes.", "A calculation may also rest on runs that weren't added for it."]}}